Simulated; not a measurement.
{"formula": "ThNiSn", "space_group": "F-43m", "property": "electronic permittivity and Born charges", "method": {"name": "HSE06 perturbation theory, with the ions held, on the structure from r²SCAN", "program": "dft", "known_error": "In our tests of HSE06 on 19 crystals without moments, the electronic permittivity was typically 2% from the measured one, and at worst 35% too low."}, "notes": ["The indices and the reflectance, at normal incidence, hold well below the gap and above the vibrations, and the polarisability is by Clausius and Mossotti's relation.", "The structure's stability wasn't tested in HSE06.", "The remaining notes are on the crystal's structure and ground state.", "The ground state's two gaps alone don't show whether spin–orbit coupling has inverted the bands.", "In an intermetallic compound, boride, carbide or silicide of a transition metal, the gap in r²SCAN can be too wide as well as too narrow.", "With spin–orbit coupling a gap in r²SCAN is usually too narrow, unless the bands are inverted, so it needn't be nearer the real one than the gap without."], "caution": "Some of these results are doubtful; see the notes after them.", "values": {"electronic_permittivity": 24.0, "refractive_index": 4.9, "principal_refractive_indices": [4.9, 4.9, 4.9], "birefringence": 0.0, "reflectance_below_the_gap": 0.437, "electronic_polarisability_Å3_per_formula_unit": 14.9, "electronic_permittivity_tensor": [[24.0, 0, 0], [0, 24.0, 0], [0, 0, 24.0]], "born_charges_e": [{"site": "Th", "mean": 2.98}, {"site": "Ni", "mean": -2.53}, {"site": "Sn", "mean": -0.45}]}, "structure": {"cell": {"a": 6.561}, "sites": [["Th", "4a", 0, 0, 0], ["Ni", "4c", 0.25, 0.25, 0.25], ["Sn", "4b", 0.5, 0.5, 0.5]], "relaxed_in": "r²SCAN", "starting_structure": "a measured one from the Crystallography Open Database"}, "ground_state": {"method": "r²SCAN", "program": "dft", "energy_above_hull_meV_per_atom": 0, "magnetic_order": "none"}, "notes_on_the_results": {"notes": ["Where the gap without exact exchange is narrow or closed, as it is here, HSE06's electronic permittivity can be far off.", "Spin–orbit coupling more than halves the gap in r²SCAN, so these values, which leave it out, may be far off.", "The remaining notes are on the crystal's structure and ground state.", "Learned potentials relaxed some other structures of this formula and put them higher, and DFT didn't calculate them, so one may still be lower."]}, "run_times": {"this_property": ["HSE06 single point (3 atoms, 5×5×5 k-mesh): 8 s on 16 vCPUs (AMD EPYC).", "HSE06 DFPT permittivity and Born charges with their ground state (3 atoms, 5×5×5 k-mesh, 8×8×8 non-uniform k-mesh for the field's response in a reduced basis, 3×3×3 k-mesh for the exact exchange in that response): 1.8 min on 16 vCPUs (AMD EPYC).", "Together these used 31 vCPU-minutes."]}}